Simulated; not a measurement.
{"formula": "ZrWCr", "space_group": "Imma", "property": "Bader charges", "method": {"name": "r²SCAN, with Bader's analysis of the density", "program": "our DFT code", "known_error": "In our tests on over 100 crystals, our DFT code's and VASP's mean charges of an element differed by 0.01 e in the median, and by about 0.3 e at most, in perchlorates, where our DFT code's match a calculation with all the electrons."}, "notes": ["A Bader charge is not an oxidation state: in a salt it's usually smaller, and in an alloy it also counts how the atoms share the space.", "Our own script averages the atoms' charges, and gives any maximum of the density on a bond between two like atoms of a non-metal or metalloid to those atoms.", "Electrons between the atoms, as in an electride, count as an atom's unless the density has a maximum there.", "The values leave out spin–orbit coupling.", "The remaining notes are on the crystal's structure and ground state.", "r²SCAN puts the magnetic metals Cr, Fe and Co too low in energy beside many of their compounds, so one that has been made can seem unstable, most of all where that element is among its competing phases.", "r²SCAN can give a metal moments that are too large, or that the real one lacks, and can choose the wrong order."], "structure": {"cell": {"a": 5.202, "b": 5.261, "c": 7.511}, "sites": [["Zr", "4e", 0, 0.25, 0.6248], ["W", "4a", 0, 0, 0], ["Cr", "4c", 0.25, 0.25, 0.25]], "relaxed_in": "r²SCAN", "starting_structure": "a calculated one from the Materials Project"}, "values": {"mean_charges_e": {"Zr": 1.4, "W": -1.22, "Cr": -0.18}, "mean_basin_volumes_Å3": {"Zr": 14.6, "W": 22.1, "Cr": 14.7}}, "ground_state": {"method": "r²SCAN", "program": "our DFT code", "energy_above_hull_meV_per_atom": 93, "magnetic_order": "antiferromagnetic"}, "run_times": {"this_property": ["Our DFT code, r²SCAN single point with Bader charges (12 atoms, 420 k-points, spin-polarised): 37 s on 16 vCPUs (AMD EPYC)."]}}